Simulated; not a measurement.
{"formula": "CaSn4Se5", "space_group": "Immm", "property": "Seebeck coefficient against doping and temperature", "of": {"carriers": "holes"}, "method": {"name": "Boltzmann equation at a constant relaxation time, on HSE06's bands with spin–orbit coupling, as our own script fitted them to its levels and r²SCAN's", "program": "The DFT code and BoltzTraP2 26.3.1", "known_error": "In our tests on five undoped semimetals at 300 K, it had the wrong sign in two, and missed the measured coefficients by 8 to 79 μV/K, while it gave another, Fe₂VAl, a false gap of about 1 eV. In later tests with the DFT code on ScAs and WSi₂, whose bands overlap by over 1 eV, it had the right signs, and missed their small coefficients by up to 7 μV/K. In our tests on 16 doped crystals with gaps under 1 eV in r²SCAN, it missed 66 measured coefficients by 20 μV/K in the median, and nine in ten by under 70. Our checks add no k-points between the lines that a note describes, so a value can occasionally be off by several times what they show, above all where many bands cross near an edge, as in a supercell."}, "notes": ["The undoped values hang on the gap, and the coefficient above all on the assumption that electrons and holes have the same relaxation time. At 300 K they hold only for a perfect crystal, since a real one's defects can outnumber so few carriers.", "Each mass is that of one parabolic band with as many holes and the same conductivity or Seebeck coefficient. Those are of the holes alone, and count the undoped crystal's own among them.", "The values without an axis are for grains of all orientations side by side.", "While one sign of carrier conducts, the coefficient depends on how the relaxation time changes with energy, and not on its length. The second set of values has scattering in proportion to the density of states, which in doped crystals missed measurements by more, nearly always falling short, and sometimes had the wrong sign.", "Doping only moves the Fermi level in the static crystal's bands, which is crude at 10²¹ per cm³. Phonon drag and polarons are left out, and whether the crystal can be so doped or so heated isn't calculated."], "caution": "Some of these results are doubtful; see the notes after them.", "values": {"net_doping_per_cm3": [1e+18, 1e+19, 1e+20, 1e+21], "seebeck_coefficient_microvolt_per_K": {"300 K": [276, 115, 61, null], "600 K": [159, 206, 110, null], "900 K": [70, 177, 154, null]}, "seebeck_coefficient_with_scattering_by_density_of_states_microvolt_per_K": {"300 K": [216, 60, -3, null], "600 K": [202, 121, 12, null], "900 K": [135, 134, 40, null]}, "seebeck_coefficient_by_axis_microvolt_per_K": {"a": {"300 K": [284, 123, 60, null], "600 K": [177, 217, 113, null], "900 K": [71, 184, 159, null]}, "b": {"300 K": [275, 115, 66, null], "600 K": [164, 210, 113, null], "900 K": [85, 186, 154, null]}, "c": {"300 K": [268, 103, 18, null], "600 K": [107, 168, 68, null], "900 K": [-3, 112, 134, null]}}, "conductivity_over_relaxation_time_1e18_per_ohm_m_s": {"300 K": [0.25, 2.2, 13, null], "600 K": [0.48, 1.9, 13, null], "900 K": [1.7, 2.3, 12, null]}, "conductivity_over_relaxation_time_by_axis_1e18_per_ohm_m_s": {"a": {"300 K": [0.19, 1.7, 12, null], "600 K": [0.38, 1.5, 11, null], "900 K": [1.4, 1.9, 11, null]}, "b": {"300 K": [0.45, 3.9, 25, null], "600 K": [0.85, 3.3, 24, null], "900 K": [3.0, 4.1, 22, null]}, "c": {"300 K": [0.12, 0.97, 3.1, null], "600 K": [0.21, 0.72, 3.0, null], "900 K": [0.63, 0.77, 2.9, null]}}, "undoped_seebeck_coefficient_microvolt_per_K": {"300 K": 109, "600 K": 65, "900 K": 51}, "undoped_seebeck_coefficient_with_scattering_by_density_of_states_microvolt_per_K": {"300 K": 305, "600 K": 188, "900 K": 132}, "undoped_seebeck_coefficient_by_axis_microvolt_per_K": {"a": {"300 K": 186, "600 K": 82, "900 K": 51}, "b": {"300 K": 97, "600 K": 71, "900 K": 66}, "c": {"300 K": 52, "600 K": 11, "900 K": -20}}, "undoped_conductivity_over_relaxation_time_1e18_per_ohm_m_s": {"300 K": 0.015, "600 K": 0.41, "900 K": 1.6}, "undoped_conductivity_over_relaxation_time_by_axis_1e18_per_ohm_m_s": {"a": {"300 K": 0.0098, "600 K": 0.32, "900 K": 1.4}, "b": {"300 K": 0.026, "600 K": 0.73, "900 K": 2.9}, "c": {"300 K": 0.0075, "600 K": 0.18, "900 K": 0.63}}, "undoped_carriers_of_each_sign_per_cm3": {"300 K": 3.6e+16, "600 K": 1.3e+18, "900 K": 6.8e+18}, "fermi_level_below_the_valence_band_top_eV": {"300 K": [-0.01, 0.08, 0.26, null], "600 K": [-0.06, 0.04, 0.23, null], "900 K": [-0.06, -0.01, 0.2, null]}, "conductivity_mass_in_electron_masses": {"300 K": [0.11, 0.13, 0.21, null], "600 K": [0.14, 0.15, 0.22, null], "900 K": [0.18, 0.19, 0.24, null]}, "seebeck_mass_in_electron_masses": {"300 K": [0.18, 0.2, 0.44, null], "600 K": [0.23, 0.25, 0.43, null], "900 K": [0.32, 0.34, 0.46, null]}, "highest_power_factor_over_relaxation_time_1e10_W_per_m_K2_s": {"300 K": 5.3, "600 K": 17, "900 K": 34}, "doping_at_that_power_factor_per_cm3": {"300 K": 1e+20, "600 K": 2e+20, "900 K": 5e+20}, "seebeck_coefficient_at_that_power_factor_microvolt_per_K": {"300 K": 55, "600 K": 89, "900 K": 87}, "with_a_coefficient_of_at_least_100_microvolt_per_K": {"highest_power_factor_over_relaxation_time_1e10_W_per_m_K2_s": {"300 K": 2.9, "600 K": 16, "900 K": 33}, "doping_at_that_power_factor_per_cm3": {"300 K": 8e+18, "600 K": 1e+20, "900 K": 4e+20}, "seebeck_coefficient_at_that_power_factor_microvolt_per_K": {"300 K": 128, "600 K": 101, "900 K": 101}}, "gap_of_these_bands_eV": 0.23}, "structure": {"cell": {"a": 4.233, "b": 5.978, "c": 21.226}, "sites": [["Ca", "2a", 0, 0, 0], ["Sn", "4i", 0, 0, 0.2006], ["Sn", "4i", 0, 0, 0.4007], ["Se", "2d", 0.5, 0, 0.5], ["Se", "4j", 0.5, 0, 0.0978], ["Se", "4j", 0.5, 0, 0.2999]], "relaxed_in": "r²SCAN+rVV10", "starting_structure": "a calculated one from the Alexandria database"}, "ground_state": {"method": "r²SCAN+rVV10", "program": "dft", "energy_above_hull_meV_per_atom": 51, "magnetic_order": "none"}, "notes_on_the_results": {"notes": ["The bands are r²SCAN's, corrected by a fit to HSE06's own levels at 36 k-points. Near the edges the fit misses a point that is left out of it by about 3 meV, on average.", "The bands have a gap of 0.23 eV, against a gap of 0.12 eV in r²SCAN with spin–orbit coupling. HSE06 was made self-consistent on a thin k-mesh, which can widen a narrow gap by about 0.05 eV.", "Within 0.3 eV of their top, the valence bands have maxima at a point near k = (0, 0.48, 0) (2 valleys) and at the zone-boundary point k = (0.5, 0.5, 0.5) (2 valleys, 0.22 eV lower). Here k is in the reciprocal axes of the conventional cell. Valleys with a barrier of under 15 meV between them count as one. Where two bands cross, the interpolation can make the crossing look like a valley.", "The sums count the calculated bands' states within 1.2 eV of the band edges, with BoltzTraP2's limit on the Fermi function's argument (fd._FD_XMAX) set to 60. For the second set, our script finds the mean squared velocity at each energy in bins of 0.005 meV, on up to eight randomly shifted k-meshes.", "BoltzTraP2 interpolated the bands from 595 k-points that symmetry leaves distinct, and misses further points near the edges by about 1 meV. The crystal's lattice planes lie up to 10.6 Å apart, so each k-point near a band edge was put on a line of 16 across the zone, at right angles to those planes. As a check, the sums were repeated with lines of half as many, and with a Fourier series that is smoother from one line to the next, and on a coarser mesh of the interpolated bands, each time with other random shifts. That changes the given tables of Seebeck coefficients and conductivities by 1% or less, with a coefficient's size taken as at least 86 μV/K and at most 500.", "The undoped crystal's own electrons and holes change the coefficient by 10 μV/K or more up to 10¹⁸ per cm³ at 600 K and up to 10¹⁹ at 900 K, and the second set's often at heavier doping and lower temperature too. Those values hang on the gap, and on giving electrons and holes the same relaxation time.", "A null Seebeck coefficient at one doping is where the Fermi level would lie over 0.5 eV beyond the gap, which wasn't calculated.", "The highest power factor is sought among the dopings of 10¹⁷ to 10²¹ per cm³ that give the coefficient the carriers' own sign, and leave the Fermi level within 0.5 eV of the gap. At 300, 600 and 900 K its coefficient is under 100 μV/K in size, so the carriers' own conduction of heat would leave a poor thermoelectric.", "The remaining notes are on the crystal's structure and ground state.", "In r²SCAN+rVV10, a gap as narrow as this crystal's is often half the real one, or less."]}, "run_times": {"this_property": ["r²SCAN single point, 2 runs (10 atoms): 6 s (40 k-points) and 23 s (200 k-points) on 4 vCPUs (Intel Xeon).", "r²SCAN single point with band energies (10 atoms, 96 k-points, bands at 110 k-points): 15 s on 16 vCPUs (Intel Xeon).", "r²SCAN single point with band energies, 3 runs (10 atoms, 96 k-points): from 13 s (bands at 11 k-points) to 21 s (bands at 39 k-points) on 4 vCPUs (Intel Xeon), summing to 49 s.", "r²SCAN+SOC single point with band energies, 6 runs (10 atoms, 80 k-points): from 8 s (bands at 4 k-points) to 43 s (bands at 92 k-points) on 16 vCPUs, summing to 2.2 min.", "Gaussian-process model of a hybrid's correction to the bands, 3 runs: 1 s each on 4 vCPUs (AMD EPYC), summing to 3 s.", "HSE06+SOC single point with band energies, 2 runs (10 atoms, 15 k-points, light settings): 1.7 min (bands at 18 k-points) and 2.2 min (bands at 12 k-points) on 16 vCPUs (Intel Xeon).", "r²SCAN+SOC single point with band energies, 4 runs (10 atoms, 80 k-points, bands at 91 k-points): 37 to 56 s each on 16 vCPUs (Intel Xeon), summing to 2.9 min.", "BoltzTraP2, band interpolation and Boltzmann transport, 4 runs (10 atoms, 8 bands): from 33 s to 61 s (both of those: 595 irreducible k-points) on 4 vCPUs, summing to 3.1 min.", "BoltzTraP2, band interpolation and search for valleys (10 atoms, 8 bands, 237 irreducible k-points): 16 s on 4 vCPUs (AMD EPYC).", "Together these used 2.8 vCPU-hours."]}}